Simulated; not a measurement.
{"formula": "FePO4", "space_group": "Pnma", "property": "phonon spectrum", "method": {"name": "harmonic phonons by finite displacements in r²SCAN+U", "program": "The DFT code for the forces and phonopy 4.13 for the interpolation, with our own scripts for the force constants and sums", "known_error": "In our tests of r²SCAN on magnetic insulators, mostly with a U, the highest optical frequency at Γ, without any longitudinal shift, was typically 1% from the measured one and at worst 35% (17 crystals), and the entropy, which lacks the spins' part, up to 22% too low (4)."}, "notes": ["The force constants are from frozen waves at 10 distinct wavevectors, on a superlattice that is at least 15 Å across.", "The LO–TO splitting is from Born charges and ε∞ found by perturbation theory with PBEsol+U, on the crystal as relaxed in PBEsol+U, with a U of 3.5 eV on Fe, so the longitudinal modes and the highest frequency are less sure than the rest.", "The optical frequencies at Γ are without the shift of the longitudinal modes.", "The sums over the modes are given whether or not the crystal survives to each temperature, and leave out anharmonicity, thermal expansion and the spins' part.", "An instability between the calculated wavevectors could be missed, as could a weak one to a uniform strain.", "The Debye temperature is that of a Debye spectrum with the same mean frequency, and can lie far from the usual one, which rests on the sound waves.", "The dispersion's lines are in the reciprocal axes of the conventional cell, and run from Γ up to the wave that doubles the primitive cell. A point with * is interpolated, which is least sure for the lowest branches, and can make a real mode imaginary. At ζ = 0 the longitudinal modes have their shift for that direction.", "Wavevectors q are in the reciprocal axes of the conventional cell.", "The remaining notes are on the crystal's structure and ground state.", "In our tests on oxides, the gap in r²SCAN with a U missed measured ones by 0.5 eV on average, and was about as often too wide as too narrow.", "r²SCAN+U can choose the wrong magnetic order, or give one to a crystal that really has none."], "values": {"has_imaginary_modes": false, "highest_frequency_cm-1": 1232, "optical_frequencies_at_gamma_cm-1": [72, 105, 144, 157, 160, 162, 173, 176, 178, 186, 198, 198, 201, 225, 236, 242, 244, 245, 247, 250, 252, 303, 306, 306, 309, 310, 313, 316, 334, 353, 358, 371, 379, 394, 395, 410, 418, 480, 486, 503, 511, 512, 518, 551, 557, 565, 574, 586, 588, 635, 642, 661, 680, 898, 906, 911, 920, 943, 950, 950, 961, 1061, 1066, 1068, 1079, 1084, 1098, 1121, 1228], "highest_longitudinal_frequency_at_gamma_cm-1": 1232, "frequencies_at_zone_boundary_cm-1": {"q = (1/2, 0, 0)": [51, 51, 65, 65, 119, 119, 162, 162, 163, 163, 167, 167, 206, 206, 211, 211, 218, 218, 231, 231, 245, 245, 260, 260, 288, 288, 305, 305, 315, 315, 325, 325, 362, 362, 394, 394, 415, 415, 418, 418, 485, 485, 507, 507, 520, 520, 554, 554, 574, 574, 583, 583, 639, 639, 680, 680, 901, 901, 917, 917, 949, 949, 957, 957, 1063, 1063, 1074, 1074, 1111, 1111, 1229, 1229], "q = (1/2, 0, 1/2)": [91, 91, 106, 106, 141, 141, 165, 165, 167, 167, 196, 196, 200, 200, 212, 212, 228, 228, 236, 236, 237, 237, 240, 240, 297, 297, 298, 298, 312, 312, 314, 314, 354, 354, 361, 361, 396, 396, 422, 422, 510, 510, 512, 512, 525, 525, 554, 554, 565, 565, 584, 584, 650, 650, 672, 672, 905, 905, 911, 911, 944, 944, 956, 956, 1073, 1073, 1078, 1078, 1134, 1134, 1169, 1169], "q = (0, 1/2, 0)": [93, 93, 96, 96, 126, 126, 143, 143, 175, 175, 195, 195, 222, 222, 223, 223, 237, 237, 243, 243, 245, 245, 245, 245, 265, 265, 306, 306, 323, 323, 334, 334, 356, 356, 368, 368, 412, 412, 420, 420, 492, 492, 496, 496, 528, 528, 561, 561, 573, 573, 580, 580, 653, 653, 658, 658, 923, 923, 933, 933, 951, 951, 975, 975, 1068, 1068, 1077, 1077, 1087, 1087, 1156, 1156], "q = (0, 0, 1/2)": [104, 104, 112, 112, 145, 145, 163, 163, 171, 171, 186, 186, 200, 200, 205, 205, 225, 225, 227, 227, 244, 244, 250, 250, 291, 291, 295, 295, 300, 300, 318, 318, 340, 340, 396, 396, 396, 396, 423, 423, 500, 500, 510, 510, 533, 533, 554, 554, 562, 562, 586, 586, 651, 651, 671, 671, 905, 905, 911, 911, 945, 945, 954, 954, 1065, 1065, 1090, 1090, 1139, 1139, 1163, 1163], "q = (1/2, 1/2, 0)": [108, 108, 108, 108, 130, 130, 130, 130, 188, 188, 188, 188, 222, 222, 222, 222, 230, 230, 230, 230, 241, 241, 241, 241, 279, 279, 279, 279, 330, 330, 330, 330, 376, 376, 376, 376, 414, 414, 414, 414, 495, 495, 495, 495, 543, 543, 543, 543, 576, 576, 576, 576, 656, 656, 656, 656, 929, 929, 929, 929, 957, 957, 957, 957, 1069, 1069, 1069, 1069, 1133, 1133, 1133, 1133], "q = (0, 1/2, 1/2)": [117, 117, 151, 151, 155, 155, 164, 164, 180, 180, 184, 184, 196, 196, 206, 206, 219, 219, 236, 236, 242, 242, 248, 248, 253, 253, 272, 272, 328, 328, 330, 330, 338, 338, 391, 391, 418, 418, 422, 422, 506, 506, 512, 512, 533, 533, 542, 542, 565, 565, 583, 583, 653, 653, 657, 657, 920, 920, 925, 925, 946, 946, 954, 954, 1065, 1065, 1092, 1092, 1130, 1130, 1156, 1156], "q = (1/2, 1/2, 1/2)": [128, 128, 128, 128, 156, 156, 156, 156, 181, 181, 181, 181, 207, 207, 207, 207, 224, 224, 224, 224, 247, 247, 247, 247, 272, 272, 272, 272, 330, 330, 330, 330, 357, 357, 357, 357, 420, 420, 420, 420, 510, 510, 510, 510, 537, 537, 537, 537, 576, 576, 576, 576, 656, 656, 656, 656, 923, 923, 923, 923, 951, 951, 951, 951, 1074, 1074, 1074, 1074, 1147, 1147, 1147, 1147]}, "dispersion_cm-1": {"(ζ, 0, 0)": {"ζ = 0": [0, 0, 0, 72, 105, 144, 157, 160, 162, 173, 177, 178, 186, 198, 198, 201, 225, 236, 242, 244, 245, 249, 250, 252, 303, 306, 306, 309, 310, 313, 316, 334, 353, 371, 379, 394, 395, 410, 418, 428, 480, 486, 503, 511, 512, 532, 551, 557, 565, 574, 586, 588, 635, 642, 678, 680, 898, 906, 911, 920, 949, 950, 950, 961, 1061, 1066, 1068, 1079, 1097, 1121, 1224, 1228], "ζ = 1/4*": [29, 33, 49, 78, 92, 152, 154, 161, 162, 168, 171, 173, 188, 202, 205, 207, 220, 233, 233, 240, 243, 247, 254, 259, 294, 299, 305, 307, 314, 314, 316, 338, 346, 368, 394, 395, 400, 412, 417, 426, 481, 486, 504, 510, 514, 528, 552, 556, 568, 576, 583, 587, 636, 641, 679, 680, 899, 904, 913, 919, 949, 950, 953, 960, 1062, 1065, 1071, 1077, 1102, 1118, 1226, 1229], "ζ = 1/2": [51, 51, 65, 65, 119, 119, 162, 162, 163, 163, 167, 167, 206, 206, 211, 211, 218, 218, 231, 231, 245, 245, 260, 260, 288, 288, 305, 305, 315, 315, 325, 325, 362, 362, 394, 394, 415, 415, 418, 418, 485, 485, 507, 507, 520, 520, 554, 554, 574, 574, 583, 583, 639, 639, 680, 680, 901, 901, 917, 917, 949, 949, 957, 957, 1063, 1063, 1074, 1074, 1111, 1111, 1229, 1229]}, "(0, ζ, 0)": {"ζ = 0": [0, 0, 0, 72, 105, 144, 157, 160, 162, 173, 176, 178, 186, 198, 201, 225, 236, 242, 244, 245, 247, 250, 252, 258, 303, 306, 306, 310, 313, 316, 334, 335, 353, 358, 371, 379, 394, 395, 418, 424, 480, 486, 503, 512, 518, 551, 552, 557, 565, 574, 586, 588, 635, 642, 661, 680, 906, 911, 920, 943, 950, 950, 961, 992, 1061, 1066, 1068, 1079, 1084, 1098, 1121, 1228], "ζ = 1/4*": [46, 55, 73, 104, 129, 131, 149, 152, 155, 165, 183, 194, 204, 209, 216, 230, 239, 239, 240, 242, 246, 246, 247, 251, 278, 300, 306, 306, 310, 317, 334, 349, 352, 356, 369, 370, 402, 412, 418, 418, 484, 486, 508, 508, 511, 546, 556, 557, 567, 576, 583, 584, 641, 648, 658, 673, 911, 921, 923, 945, 950, 954, 957, 988, 1066, 1067, 1070, 1081, 1082, 1094, 1128, 1202], "ζ = 1/2": [93, 93, 96, 96, 126, 126, 143, 143, 175, 175, 195, 195, 222, 222, 223, 223, 237, 237, 243, 243, 245, 245, 245, 245, 265, 265, 306, 306, 323, 323, 334, 334, 356, 356, 368, 368, 412, 412, 420, 420, 492, 492, 496, 496, 528, 528, 561, 561, 573, 573, 580, 580, 653, 653, 658, 658, 923, 923, 933, 933, 951, 951, 975, 975, 1068, 1068, 1077, 1077, 1087, 1087, 1156, 1156]}, "(0, 0, ζ)": {"ζ = 0": [0, 0, 0, 72, 105, 144, 157, 160, 162, 173, 176, 178, 192, 198, 198, 201, 225, 236, 244, 245, 247, 250, 252, 274, 303, 306, 308, 309, 310, 313, 316, 334, 353, 358, 371, 394, 395, 403, 410, 418, 480, 486, 503, 511, 518, 533, 551, 557, 570, 574, 586, 588, 642, 661, 663, 680, 898, 906, 911, 920, 943, 950, 953, 961, 1061, 1066, 1079, 1084, 1098, 1121, 1152, 1232], "ζ = 1/4*": [56, 60, 95, 117, 127, 134, 159, 160, 164, 169, 172, 191, 193, 197, 198, 208, 221, 235, 237, 238, 245, 246, 250, 265, 297, 297, 300, 305, 306, 306, 307, 334, 341, 354, 385, 394, 396, 397, 416, 422, 489, 496, 505, 512, 522, 536, 551, 558, 568, 569, 574, 590, 641, 662, 672, 677, 902, 908, 910, 916, 941, 950, 953, 957, 1062, 1068, 1083, 1090, 1114, 1132, 1153, 1205], "ζ = 1/2": [104, 104, 112, 112, 145, 145, 163, 163, 171, 171, 186, 186, 200, 200, 205, 205, 225, 225, 227, 227, 244, 244, 250, 250, 291, 291, 295, 295, 300, 300, 318, 318, 340, 340, 396, 396, 396, 396, 423, 423, 500, 500, 510, 510, 533, 533, 554, 554, 562, 562, 586, 586, 651, 651, 671, 671, 905, 905, 911, 911, 945, 945, 954, 954, 1065, 1065, 1090, 1090, 1139, 1139, 1163, 1163]}}, "density_of_states": {"bin_width_cm-1": 100, "percent_of_modes": [3, 16, 20, 13, 7, 15, 6, 0, 0, 11, 6, 5, 0]}, "mean_frequency_cm-1": 492, "mean_frequency_by_element_cm-1": {"Fe": 247, "P": 632, "O": 519}, "debye_temperature_of_the_mean_frequency_K": 945, "widest_gap_cm-1": 217, "branch_groups": [{"branches": 40, "range_cm-1": [0, 428], "kinetic_energy_percent": {"O": 61, "Fe": 28, "P": 11}}, {"branches": 12, "range_cm-1": [480, 590], "kinetic_energy_percent": {"O": 79, "P": 17}}, {"branches": 4, "range_cm-1": [635, 681], "kinetic_energy_percent": {"O": 74, "P": 22}}, {"branches": 8, "range_cm-1": [898, 992], "kinetic_energy_percent": {"O": 75, "P": 25}}, {"branches": 8, "range_cm-1": [1061, 1232], "kinetic_energy_percent": {"O": 65, "P": 35}}], "zero_point_energy_meV_per_atom": 91.6, "vibrational_free_energy_meV_per_atom": {"50 K": 92, "100 K": 91, "200 K": 84, "298 K": 72, "600 K": 2, "1000 K": -141}, "vibrational_entropy_J_per_K_mol_atoms": {"50 K": 0.6, "100 K": 3.1, "200 K": 9.3, "298 K": 15.0, "600 K": 28.4, "1000 K": 40.0}, "isochoric_heat_capacity_J_per_K_mol_atoms": {"50 K": 1.6, "100 K": 5.9, "200 K": 12.4, "298 K": 16.2, "600 K": 21.6, "1000 K": 23.6}, "isochoric_specific_heat_at_298_K_J_per_g_K": 0.646, "mean_on_site_force_constant_N_per_m": {"Fe": 257, "P": 974, "O": 346}, "rms_displacement_along_one_axis_at_298_K_Å": {"Fe": 0.071, "P": 0.066, "O": 0.084}, "rms_displacement_along_one_axis_at_0_K_Å": {"Fe": 0.04, "P": 0.04, "O": 0.056}, "rms_displacement_by_axis_at_298_K_Å": {"Fe": {"a": 0.069, "b": 0.072, "c": 0.072}, "P": {"a": 0.061, "b": 0.068, "c": 0.07}, "O": {"a": 0.081, "b": 0.088, "c": 0.084}}}, "measured": ["Measured on FePO4 (P3121): standard entropy 122.2 J/(mol K) (298.15 K, PPMS calorimetry)."], "structure": {"cell": {"a": 9.852, "b": 5.815, "c": 4.807}, "sites": [["Fe", "4c", 0.2258, 0.25, 0.0437], ["P", "4c", 0.4055, 0.25, 0.5964], ["O", "4c", 0.0561, 0.25, 0.8407], ["O", "4c", 0.3811, 0.25, 0.2858], ["O", "8d", 0.1692, 0.5452, 0.2435]], "relaxed_in": "r²SCAN+U (U = 2.5 eV on Fe)", "starting_structure": "a measured one from the Crystallography Open Database"}, "ground_state": {"method": "r²SCAN+U", "program": "dft", "energy_above_hull_meV_per_atom": 0, "magnetic_order": "antiferromagnetic"}, "notes_on_the_results": {"notes": ["The zone's boundary is listed only where a wave doubles the cell. The softest mode there has 41% of its kinetic energy on O, 38% on Fe and 21% on P, and moves the atoms mostly along c.", "The forces are those of its calculated antiferromagnetic order at 0 K."]}, "run_times": {"this_property": ["r²SCAN+U single point (24 atoms, 64 k-points, spin-polarised): 58 s on 4 vCPUs (AMD EPYC).", "r²SCAN+U single point, 91 runs (spin-polarised): from 22 s (24 atoms, 64 k-points) to 80 s (48 atoms, 32 k-points) on 16 vCPUs (AMD EPYC), summing to 73 min.", "r²SCAN+U single point, 36 runs (96 atoms, 16 k-points, spin-polarised): 61 s to 3.8 min each on 16 vCPUs, summing to 77 min.", "PBEsol+U single point (24 atoms, 36 k-points, spin-polarised): 23 s on 4 vCPUs (AMD EPYC).", "PBEsol+U single point (24 atoms, 144 k-points, spin-polarised): 25 s on 16 vCPUs (AMD EPYC).", "PBEsol+U relaxation (24 atoms, 36 k-points, spin-polarised, 7 steps): 26 s on 16 vCPUs (AMD EPYC).", "PBEsol+U single point with band energies, 3 runs (24 atoms, 144 k-points, spin-polarised): from 25 s (bands at 7 k-points) to 55 s (bands at 72 k-points) on 16 vCPUs (AMD EPYC), summing to 1.8 min.", "PBEsol+U DFPT permittivity and Born charges with their ground state (24 atoms, 48 k-points, 192-point k-mesh for the field's response in a reduced basis, spin-polarised): 3.8 min on 16 vCPUs (AMD EPYC).", "phonopy, phonon spectrum and thermal properties from given force constants (24 atoms): 5 s on 4 vCPUs (AMD EPYC).", "phonopy, phonon density of states from given force constants (24 atoms): 3 s on 4 vCPUs (AMD EPYC).", "phonopy, phonon dispersion from given force constants (24 atoms): 2 s on 4 vCPUs (AMD EPYC).", "Together these used 42 vCPU-hours."]}}